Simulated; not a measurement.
{"step": "Si2H6* → SiH3SiH2* + H*", "covered_by": "CH3*, 12 in the cell, or 7.8 a nm²", "face": "NbSi₂(10-12)", "about": "Part of a network of reactions for the thermal atomic layer deposition of NbSi2 on itself. The slab was cut from the crystal at rev-vdW-DF2's lattice (a = 4.810, c = 6.607 Å), and is 7.6 Å thick, with its lowest 52% of atoms held and Si outermost. In rev-vdW-DF2 it had the lowest surface energy, by only 1 to 3%, of 24 endings of 6 low-index faces that aren't polar, each in its smallest cell, at chemical potentials midway between those of the film's equilibria with its two neighbouring solids. In rev-vdW-DF2's tests of this slab with Cl, CO and an adatom, a finer k-mesh than the energies' moved an energy of adsorption by up to 0.006 eV (0.5%), a wider cell (where the site was the same) by 0.01 eV (1.0%), and more held layers by 0.03 eV (2.5%), where the percentages are of those energies' mean size.", "method": "Plane-wave PAW DFT in our DFT code. rev-vdW-DF2 made the structures and vibrations, from starts that learned potentials proposed, and r²SCAN+rVV10, optB88-vdW and RPBE are single points on those structures. optB88-vdW is close kin to rev-vdW-DF2, so their agreement shows little. RPBE has no dispersion, so it binds large fragments too weakly, to the slab and to each other. A star marks what is adsorbed. Energies are electronic, with no zero-point energy unless they say so. PET-MAD ran with D3 dispersion. The slab is Nb27Si60, with its lowest 45 atoms held, in a cell of 1.53 nm² by 25 Å, with a dipole correction. Its k-mesh is 2×2 shifted for structures and 3×3 shifted for energies, which are extrapolated from a Gaussian smearing of 0.2 eV. Each energy had a search for lower electronic states. rev-vdW-DF2's also tested for a magnet, and the other methods have spin only where it found one. In a bond or a structure the slab's atoms are marked (s) and the layer's (l), and z is from the slab's highest atom under the layer alone. Atoms count as bonded within 1.22 times the sum of their covalent radii plus 0.1 Å, and hollows of different stacking aren't told apart. Wavenumbers are with the slab held still, so by the reduced mass the stretch of a bond to one of its atoms is too low, by up to about half where that atom is much the lighter. The layer is held still too, so the stretch of a heavy atom's bond to one of its light atoms can be several times too low. The layer's copies are spectators, and whatever the equation names is added to them. Every structure has that same count, which stay whole on the slab but are arranged anew, and its energy is taken against the layer alone, as its own search arranged it, which needn't be the lowest way. What is added can squeeze the spectators into the rest of a small cell, which can cost more than on a wide face at this coverage. Only a metal atom that is added, bare or in a complex, may bond to spectators, and not if one of its ligands is their like. Any other bond to one counts as another species, and so as another step. Whether such a layer would form, or last at a process's temperature, isn't tested here. Each reactant and product is at its lowest found, in a cell of its own with the whole layer. But Si2H6* was sought by landing the free molecule, so a lower form may lie behind a barrier. A path may pass through such a form, and the values still count from the given one.", "the_layer_alone_in_rev-vdW-DF2": {"copies_by_their_bonds": {"C to 1 Si": 6, "C to 1 Nb and 1 Si; H to 1 Nb": 5, "C to 1 Nb": 1}, "it_rebuilds_the_face": "It moves atoms of the slab by up to about 1.5 Å."}, "search": "The learned potential PET-MAD began 18 scans and 40 guesses with the bonds half made, tried tops in 64 further arrangements of the spectators, and refined the lowest. DFT tried 1 of its lowest paths, and a lower one may exist. Moves between sites, of the spectators too, are taken to be faster than the step.", "known_errors": ["Against 15 barriers of small molecules on Ru, Rh, Ir and NiAl, derived from measurements (three are those of functionals that match molecular beams, one of them RPBE), the mean absolute error was 0.41 eV (46% of the mean size) in rev-vdW-DF2, 0.50 (55%) in r²SCAN+rVV10, 0.35 (39%) in optB88-vdW and 0.16 (18%) in RPBE. On average rev-vdW-DF2 put the 7 from the gas 0.56 eV (77%) too low, the 5 splittings on the surface 0.29 eV (31%) too low and the 3 recombinations 0.28 eV (22%) too high. In rev-vdW-DF2, 29 differences between them of over 0.2 eV (0.87 on average) were 58% off, and 86% had the right sign. So rev-vdW-DF2 missed our pass mark (0.2 eV and 25%, with differences under 50% off and 85% right in sign). RPBE met it. Trends between faces are barely tested. No measured case had a halogen, a precursor or a large ligand, or was on Mo or a silicide.", "That check is of clean faces. Among spectators only two values were checked, water's binding among O on Ru and CO's barrier to burning among O on Rh (with 0.44 of a layer, against the measured 0.5), and the mean absolute error was 0.18 eV (20% of the mean size) in rev-vdW-DF2, 0.33 (37%) in r²SCAN+rVV10, 0.18 (21%) in optB88-vdW and 0.27 (30%) in RPBE. These are too few for a pass.", "A lower arrangement may exist. A fragment that is no step's reactant has seldom had such a start.", "Of 161 random states and tops on covered faces, a search twice as long from another seed found one lower by over 0.1 eV for 29 (18%), by 1.12 eV at most, and only a higher one for 25. It found one for 1 of the 2 that had none.", "In 14 random cases with no spin in the narrower cells, VASP's r²SCAN+rVV10 gave the saddles' heights over their two ends within 0.008 eV of this program's on average (1.0% of their mean size), and 0.04 eV at worst."], "outcome": "On the lowest proposed path DFT couldn't converge this step's saddle, so the barrier is only an estimate, which may be too high or too low. The top is no stationary point: DFT relaxed it with its reacting coordinates held where PET-MAD's path was highest, and with springs on any other bond within the adsorbate that was about to part. ", "top_above_the_reactants_eV": {"clean": {"rev-vdW-DF2": 0.0, "r²SCAN+rVV10": 0.0, "optB88-vdW": 0.01, "RPBE": 0.01}}, "top_above_the_free_molecule_eV": {"clean": {"rev-vdW-DF2": -0.98, "r²SCAN+rVV10": -1.0, "optB88-vdW": -0.81, "RPBE": -0.13}}, "top_above_the_products_eV": {"clean": {"rev-vdW-DF2": 1.02, "r²SCAN+rVV10": 1.2, "optB88-vdW": 0.78, "RPBE": 0.79}}, "reaction_energy_eV": {"covered": {"rev-vdW-DF2": -0.77, "r²SCAN+rVV10": -0.83, "optB88-vdW": -0.44, "RPBE": -0.03, "range": "0.80 eV, 155% of their mean size (0.39 eV without RPBE)", "signs": "too near zero to tell"}, "clean": {"rev-vdW-DF2": -1.02, "r²SCAN+rVV10": -1.2, "optB88-vdW": -0.77, "RPBE": -0.79}}, "in_rev-vdW-DF2": {"apart": {"Si2H6*": "it lies clear of the slab", "H*": "H to 1 Nb and 1 Si", "SiH3SiH2*": "Si to 2 Nb and 2 Si; H to 1 Nb"}, "at_the_top": {"bonds_to_the_slab_Å": {"Si5–Nb(s)": [2.59, 2.98], "Si5–Si(s)": [2.72], "H7–Nb(s)": [2.02], "H8–Nb(s)": [1.85]}, "own_bonds_Å": {"Si1–H2": 1.5, "Si1–H3": 1.5, "Si1–H4": 1.5, "Si1–Si5": 2.39, "Si5–H6": 1.51, "Si5–H7": 1.6}, "bader_charge_e": -0.66, "bader_charges_e": {"Si1": 1.85, "H2": -0.65, "H3": -0.65, "H4": -0.66, "Si5": 1.09, "H6": -0.65, "H7": -0.63, "H8": -0.37}, "work_function_eV": {"the_layer_alone": 3.68, "with_it": 3.84}, "wavenumbers_cm-1": "256i 107 121 161 208 218 250 390 421 483 511 554 710 850 861 915 921 1120 1559 1649 2037 2103 2120 2123", "to_the_nearest_spectators_Å": ["H6–H(l) 2.01", "H7–H(l) 2.01", "H8–H(l) 2.25"], "structure_Å": "Si1 0.00 0.00 2.77; H2 -0.02 1.40 3.29; H3 1.06 -0.74 3.53; H4 -1.32 -0.63 3.11; Si5 1.00 0.23 0.61; H6 2.07 0.83 1.50; H7 1.60 -1.24 0.47; H8 0.68 2.09 -0.11; Nb(s) 0.81 1.26 -1.76; Nb(s) 2.16 -1.60 -1.43; Si(s) 3.26 0.68 -0.82; H(l) 3.83 1.81 1.39; H(l) 3.26 -2.35 0.71; H(l) -0.45 3.06 1.57"}}, "notes": ["Si2H6* is bound differently on the clean face (Si to 2 Nb and 1 Si; H to 1 Nb (×2)), so the two faces' values are of unlike states.", "In RPBE the reactant lies above the free molecule at this structure, so barriers and rates from that state mean little there."], "doubts": ["The barrier to getting through the layer from the gas has no estimate here, and may be what limits this step.", "Some of these results are doubtful; see the notes after them."], "notes_on_the_results": {"doubts": ["Si2H6*, with the layer, moves an atom of the slab by about 1.44 Å, so it doesn't simply lie on the face as that was cut.", "In rev-vdW-DF2 2 of 5 starts of Si2H6* didn't stay as they were. The lowest of those moved an atom of the surface by 2.3 Å, 0.31 eV below the given state, which may be short-lived.", "On PET-MAD 21 of 112 starts of Si2H6* broke up, so it may split where it reaches the slab, as most of those starts put it in a ready hole in the layer. Its state is only the lowest that stayed whole.", "In rev-vdW-DF2 2 of 4 starts of Si2H6* on the clean face didn't stay as they were. The lowest of those became SiH3SiH2* + H*, 0.05 eV above the given state, which may be short-lived.", "On PET-MAD 15 of 40 starts of Si2H6* on the clean face broke up, so it may split as it lands. Its state is only the lowest that stayed whole.", "H*, with the layer, moves an atom of the slab by about 1.4 Å, so it doesn't simply lie on the face as that was cut.", "SiH3SiH2*, with the layer, moves an atom of the slab by about 1.95 Å, so it doesn't simply lie on the face as that was cut.", "In rev-vdW-DF2 1 of 6 starts of SiH3SiH2* on the clean face didn't stay as they were. The lowest of those became SiH2SiH2* + H*, 0.20 eV above the given state, which may be short-lived.", "The top, with the layer, moves an atom of the slab by about 1.42 Å, so it doesn't simply lie on the face as that was cut."]}, "run_times": ["a search for a fragment's layers with the learned potential PET-MAD (167 atoms): 6,294 s on 16 vCPUs (AMD EPYC).", "anneals by molecular dynamics, and relaxations with a learned potential, and not DFT (135 atoms): 96 s on one shared H100.", "relaxations with a learned potential, and not DFT (135 atoms): 2 s on one shared H100.", "rev-vdW-DF2 relaxation of a slab in our DFT code, 5 runs (135 atoms): 130 to 368 s each on 16 vCPUs (AMD EPYC).", "rev-vdW-DF2 single point on a slab in our DFT code, with a search for lower electronic states, 3 runs (135 to 143 atoms): 59 to 356 s each on 16 vCPUs (AMD EPYC, Intel Xeon).", "a search for a fragment's poses with the learned potential PET-MAD (95 atoms): 325 s on 16 vCPUs (AMD EPYC).", "a search for a step's saddles with the learned potential PET-MAD, 2 runs (95 to 143 atoms): 1,016 to 2,876 s each on 16 vCPUs (AMD EPYC, Intel Xeon).", "a search for a fragment's poses among spectators with the learned potential PET-MAD (143 atoms): 1,988 s on 16 vCPUs (Intel Xeon).", "rev-vdW-DF2 search for a saddle and its ends in our DFT code, with the learned potential PET-MAD choosing the steps (143 atoms): 2,116 s on 16 vCPUs (Intel Xeon).", "r²SCAN+rVV10 single point on a slab in our DFT code, with a search for lower electronic states, 2 runs (135 to 143 atoms): 246 to 290 s each on 16 vCPUs (AMD EPYC, Intel Xeon).", "optB88-vdW single point on a slab in our DFT code, with a search for lower electronic states, 2 runs (135 to 143 atoms): 52 to 78 s each on 16 vCPUs (AMD EPYC).", "RPBE single point on a slab in our DFT code, with a search for lower electronic states, 2 runs (135 to 143 atoms): 62 to 64 s each on 16 vCPUs (AMD EPYC, Intel Xeon).", "rev-vdW-DF2 force constants of an adsorbate by finite differences in our DFT code, 2 runs (143 atoms): 570 to 668 s each on 16 vCPUs (Intel Xeon)."]}